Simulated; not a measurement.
{"material": "amorphous B₀.₉P₀.₁O₁.₆ on Ge₇Sn", "family": "amorphous insulators on silicon, germanium and other cubic channels", "design": {"channel": "Ge7Sn", "host": "B", "guest": "P", "share": 0.1, "nitrogen": 0}, "what": "band alignment of amorphous B₀.₉P₀.₁O₁.₆ and Ge₇Sn(001), as the mean of 10 stacks", "method": "A stack is periodic, with two abrupt interfaces on Ge₇Sn(001), and has no native oxide, interlayer, hydrogen or fixed charge. The insulator has just enough extra anions to take the electrons of the faces' cut bonds. The channel is an unstrained, ordered cell of eight atoms, and not a random alloy. The insulator was melted and quenched between the faces by the learned potential PET-MAD, with every mass set to 25 u, under restraints that keep the channel whole, its back bonds free of anions, the anions apart and the film unpolarised. Then r²SCAN relaxed it for up to about eight steps at one k-point, with the channel's inner planes held, and lined up the two sides by the potentials at their atoms. The insulator's edges are medians over 5 cells of the glass alone, which PET-MAD quenched and r²SCAN relaxed. They are from PBE0 with 1/ε∞ of exact exchange, in one snapshot of PET-MAD's zero-point and 300 K vibrations. The channel's edges are HSE06's at r²SCAN's lattice, with the valence edge raised as spin–orbit coupling raises r²SCAN's. The code is our DFT code, but for the channel's lattice and spin–orbit shift and the glass's ε∞, which are VASP's. The optical permittivity is from r²SCAN in VASP.", "check_against_measurements": {"summary": "This method failed its check, against internal photoemission from one group on 12 channels and photoemission from seven groups on silicon. Between channels, a change in the insulator's conduction edge over the channel's valence edge was 0.68 eV off (root mean square), where 0.5 was allowed and predicting no change gives 0.70. A change of insulator was 0.69 eV off for electrons, against 0.64, and 0.87 for holes, against 0.92. Without silica, both were about twice as far off as predicting no change. Against internal photoemission, the conduction edges of insulators other than silica lay 0.5 eV too low on silicon, on average, and 0.5 eV too high on germanium. Barriers for holes were 0.7 eV too high on average, and Al₂O₃'s and HfO₂'s on silicon 0.9 to 2.3 eV too high. Nine of the alloy channels weren't compared, SiGe among them. The channel's gap, which the barrier for electrons subtracts, is unchecked, as are the density, the permittivity and the bonds.", "properties": {}}, "caveats": ["The potential feels no long-range field, and it sets where the ions near the interface end up, and so the interface's dipole. Melting eight pairs again in r²SCAN moved their mean barriers by up to 0.7 eV, and the standard errors leave that out.", "A stack has a gap if r²SCAN gives it over 0.3 eV at its one k-point. The others are averaged in, and the mean is unsound if they are the majority.", "By our own rule, a cell is partly crystallised if its cations' strongest Bragg peak is over half a perfect crystal's. Glassy ones have 0.15 to 0.4 of it, and some lie between.", "The hybrid's gaps of these glasses can miss those of real films by about 2 eV either way. Silica's is 9.9 eV against a measured 8.9 (Afanas'ev and Stesmans, 2000)."], "caution": "Some of these results are doubtful; see the notes after them.", "percent_of_stacks_with_a_gap": 70.0, "channel_gap_ev": 0.019, "values": {"electron_barrier_ev": 4.741, "hole_barrier_ev": 5.752, "insulator_gap_ev": 10.512, "density_g_cm3": 1.589, "optical_permittivity": 1.922}, "standard_errors_of_sampling": {"electron_barrier_ev": 0.414, "hole_barrier_ev": 0.422, "insulator_gap_ev": 0.124, "density_g_cm3": 0.036, "optical_permittivity": 0.037}, "standard_deviation_between_stacks_ev": 1.301, "with_the_glass_edges_from": {"r2scan": {"electron_barrier_ev": 3.649, "hole_barrier_ev": 2.69}, "hse06": {"electron_barrier_ev": 3.785, "hole_barrier_ev": 3.571}, "dielectric_dependent_pbe0_at_rest": {"electron_barrier_ev": 4.891, "hole_barrier_ev": 5.831}}, "partly_crystallised_but_counted_with_the_rest": {"stacks": "0 of 10", "cells_of_the_glass": "0 of 5"}, "definitions": "The barrier for holes is the channel's valence edge less the insulator's, and that for electrons is the insulator's conduction edge less the channel's. By our own rule, the glass's valence edge passes over one filled level for every 20 anions, which in oxides usually puts it 0.2 to 0.7 eV under the highest, and with nitrogen can put it further. Its conduction edge passes over up to as many empty levels that are spread over fewer than ten atoms.", "notes_on_the_results": {"caveats": ["The channel has next to no gap in this calculation, and any that the real one has would lower the barrier for electrons."]}, "run_times": ["r²SCAN and HSE06 on the channel's crystal in our DFT code (8 atoms): 55 s on 16 vCPUs (Intel Xeon).", "melt, quench and vibrations of the glass with PET-MAD, 6 runs (130 atoms): 2,866 to 3,003 s each on 4 vCPUs (AMD EPYC).", "r²SCAN relaxation of the glass in our DFT code, with no result: 2,467 s on 16 vCPUs (Intel Xeon).", "r²SCAN relaxation of the glass in our DFT code, 5 runs (130 atoms): 525 to 730 s each on 16 vCPUs (AMD EPYC, Intel Xeon).", "levels of the glass in our DFT code, once with HSE06 and twice with dielectric-dependent PBE0, 5 runs (130 atoms): 299 to 601 s each on 16 vCPUs (AMD EPYC, Intel Xeon).", "melt and quench of the insulator on the channel with PET-MAD, 10 runs (265 atoms): 788 to 1,623 s each on 16 vCPUs (AMD EPYC, Intel Xeon).", "r²SCAN relaxation of the stack in our DFT code, 10 runs (265 atoms): 367 to 984 s each on 16 vCPUs (AMD EPYC, Intel Xeon)."]}